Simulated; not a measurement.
{"formula": "RuTe2", "space_group": "Pa-3", "property": "dielectric response", "method": {"name": "r²SCAN perturbation theory, at 0 K", "program": "dft", "known_error": "In our tests against measurements, in r²SCAN, electronic permittivities over 5, in transition metals' compounds, were typically 16% too high (12 crystals), and static ones from 20 to 40 were 16% off (20, mostly measured at room temperature)."}, "notes": ["The indices and the reflectance, at normal incidence, hold well below the gap and above the vibrations, and the polarisability is by Clausius and Mossotti's relation.", "Tensors have x along a and y in the plane of a and b, and a Born tensor is that of the atom at its site's listed position, with a row for each direction of the field.", "The listed frequencies are harmonic, at Γ and transverse, with each degenerate set given once. Stability away from Γ wasn't calculated.", "The values leave out spin–orbit coupling.", "The remaining notes are on the crystal's structure and ground state.", "A real form can lie above another if it is made at high pressure or temperature. DFT can also misrank two forms, as r²SCAN puts rutile above anatase, and hcp Co above bcc."], "caution": "Some of these results are doubtful; see the notes after them.", "structure": {"cell": {"a": 6.442}, "sites": [["Ru", "4a", 0, 0, 0], ["Te", "8c", 0.3734, 0.3734, 0.3734]], "relaxed_in": "r²SCAN", "starting_structure": "a measured one from the Crystallography Open Database"}, "values": {"static_permittivity": 24.2, "electronic_permittivity": 17.8, "ionic_permittivity": 6.46, "refractive_index": 4.21, "principal_refractive_indices": [4.213, 4.213, 4.213], "birefringence": 0.0, "reflectance_below_the_gap": 0.38, "electronic_polarisability_Å3_per_formula_unit": 13.5, "static_permittivity_tensor": [[24.2, 0, 0], [0, 24.2, 0], [0, 0, 24.2]], "electronic_permittivity_tensor": [[17.8, 0, 0], [0, 17.8, 0], [0, 0, 17.8]], "born_charges_e": [{"site": "Ru", "mean": -5.28, "tensor": [[-5.28, -1.12, -0.05], [-0.05, -5.28, -1.12], [-1.12, -0.05, -5.28]]}, {"site": "Te", "mean": 2.64, "tensor": [[2.64, 0.23, 0.08], [0.08, 2.64, 0.23], [0.23, 0.08, 2.64]]}], "infrared_active_frequencies_cm-1": [105, 155, 190, 206, 229], "permittivity_that_each_adds": [0.2, 1.02, 0.3, 0.39, 4.56], "other_optical_frequencies_cm-1": [106, 129, 150, 155, 175, 176, 180, 198, 211], "highest_polar_longitudinal_frequency_cm-1": 260}, "measured": ["Measured: highest zone-centre phonon 247 cm⁻¹ (single crystal, 80 K, far-infrared reflectance peak)."], "ground_state": {"method": "r²SCAN", "program": "dft", "energy_above_hull_meV_per_atom": 11, "magnetic_order": "none"}, "notes_on_the_results": {"notes": ["The k-mesh may be coarse for the vibrations. It wasn't refined further, since a small error in their forces would change the static permittivity by under 4%.", "The least direct gap is only 0.51 eV in r²SCAN, whose gaps are usually too narrow, so the electronic permittivity and the figures that follow from it may be too large. In our tests r²SCAN's ε∞ was 7% above measurement in GaAs, but 29% in Cu₂O, whose band edge has d states.", "Of the 6.46 that the ions add to the mean permittivity, 4.56 comes from the vibration at 229 cm⁻¹ (kinetic energy 71% Ru and 29% Te) and 1.02 from that at 155 cm⁻¹ (79% Te and 21% Ru). The lowest vibration that adds 0.1 or more is at 105 cm⁻¹ (82% Te and 18% Ru), and adds 0.20. The polar vibrations' mean frequency, weighted by what each adds and taken over inverse squares, is 198 cm⁻¹.", "The lowest optical vibration's kinetic energy is 82% Te and 18% Ru, and the highest one's 71% Ru and 29% Te.", "With so narrow a gap the electronic permittivity can be far off.", "The structure's symmetry forbids piezoelectricity.", "The remaining notes are on the crystal's structure and ground state.", "The crystal lies 11 meV per atom above another structure of this formula, a measured one (COD 1528256) in space group Pnnm.", "In r²SCAN, a gap as narrow as this crystal's is often half the real one, or less."]}, "run_times": {"this_property": ["r²SCAN DFPT Γ-point phonons, permittivity and Born charges with their ground state (12 atoms, 128 k-points, further k-points of its own for the field's response): 82 s on 16 vCPUs (AMD EPYC)."]}}